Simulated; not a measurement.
{"formula": "SrAl2Se2S2", "space_group": "Cccm", "property": "refractive index and optical absorption", "method": {"name": "r²SCAN+rVV10 by independent particles, moved to HSE06's gap, without excitons, local fields, phonons or spin–orbit coupling", "program": "dft", "known_error": "In our tests on 54 crystals with direct gaps over 1.2 eV, it missed the refractive index measured below the gap by 3% on average, while Abbe numbers were about a quarter too high, and absorption near the edge was often only half the measured."}, "notes": ["The remaining notes are on the crystal's structure and ground state.", "The gap in r²SCAN+rVV10 is typically 20 to 30% too narrow, by our tests."], "structure": {"cell": {"a": 6.079, "b": 10.658, "c": 10.779}, "sites": [["Sr", "4a", 0, 0, 0.25], ["Al", "8l", 0.0076, 0.2616, 0], ["Se", "8k", 0.25, 0.25, 0.3322], ["S", "8l", 0.231, 0.0893, 0]], "relaxed_in": "r²SCAN+rVV10", "starting_structure": "a calculated one, made by putting other elements into a structure from the Materials Project or the Crystallography Open Database and relaxing it with the learned potential PET-OMat"}, "values": {"refractive_index_at_long_wavelengths": 2.18, "electronic_permittivity": 4.73, "refractive_index_at_589_nm": 2.25, "refractive_index_at_589_nm_by_polarisation": {"along a": 2.31, "along b": 2.18, "along c": 2.26}, "birefringence_at_long_wavelengths": 0.111, "birefringence_at_589_nm": 0.127, "abbe_number": 23, "onset_of_direct_absorption_at_1_per_μm_eV": 4.68, "onset_above_band_gap_eV": 0.25, "onset_of_direct_absorption_at_10_per_μm_eV": 5.24, "direct_absorption_at_589_nm_per_μm": 0, "efficiency_of_an_ideal_solar_cell_0.5_μm_thick_by_direct_absorption_percent": 0.0}, "ground_state": {"method": "r²SCAN+rVV10", "program": "dft", "energy_above_hull_meV_per_atom": 11, "magnetic_order": "none"}, "notes_on_the_results": {"notes": ["Every transition is moved up by 0.59 eV, which makes the least direct gap 4.49 eV, as in HSE06. The band gap in HSE06 is 4.43 eV, and without phonons nothing is absorbed between the two.", "The transition across r²SCAN+rVV10's least direct gap, at Γ, is forbidden or nearly so: its Kane energy 2|p|²/m is under 0.01 eV. The first transition at that point whose mean Kane energy is 1 eV or more lies 0.11 eV higher.", "Some polarisation reaches 1 per μm at 4.61 eV, and at 4.90 eV all of them do, a spread of 0.30 eV. By axis, it is first reached at 4.90 eV along a, 4.86 eV along b and 4.61 eV along c.", "Up to 11 eV, the mean ε₂, smoothed, has a peak of 12 at 6.6 eV.", "The onsets share the error of HSE06's gap. In our tests on crystals other than halides to which it gave 4 to 6 eV, HSE06 missed 14 measured band gaps by 0.4 eV on average, nearly always too narrow, and 28 edges of absorption by as much, either way."]}, "run_times": {"this_property": ["HSE06 single point with band energies (14 atoms, 18 k-points, bands at 6 k-points): 18 s on 16 vCPUs (AMD EPYC).", "r²SCAN+rVV10 single point with independent-particle optics, 2 runs (14 atoms, 48 k-points): 31 s (1 k-point for the optics, 43 empty bands) and 6.5 min (74 empty bands) on 4 vCPUs (AMD EPYC).", "Together these used 33 vCPU-minutes."]}}